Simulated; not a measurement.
{"formula": "CeS", "space_group": "Fm-3m", "property": "relaxed structure and ground state", "method": {"name": "SCAN", "program": "VASP 6.6.1", "in_general": "The crystal is relaxed with density functional theory in VASP, a plane-wave PAW code, using SCAN, a meta-GGA functional, with spin. DFT starts from a learned potential's guess (PET-MAD or PET-OMat) where that lies near the starting structure, and from the starting structure too where the guess goes far. A few collinear magnetic orders are tried wherever a moment survives, and the relaxation keeps the starting symmetry unless such an order lowers it. All this is at 0 K, for perfectly ordered crystals, without zero-point energy, spin–orbit coupling, a Hubbard U or long-range dispersion forces. VASP gives the energies, forces and stresses, and our own optimiser moves the atoms and the cell, with the stress corrected for the finite cutoff.", "caveats": ["The ground state's runs didn't search the filling of the open d or f shell, so a state of lower energy, perhaps with a gap, may have been missed."]}, "notes": ["Ce's 4f electrons are in the valence. Functionals often place such levels poorly, and we haven't tested SCAN on them."], "caution": "Some of these results are doubtful; see the notes after them.", "structure": {"cell": {"a": 5.779}, "sites": [["Ce", "4a", 0, 0, 0], ["S", "4b", 0.5, 0.5, 0.5]], "relaxed_in": "SCAN", "starting_structure": "a measured one from the Crystallography Open Database", "before_relaxation": {"space_group": "Fm-3m", "cell": {"a": 5.778}, "sites": [["Ce", "4a", 0, 0, 0], ["S", "4b", 0.5, 0.5, 0.5]]}}, "values": {"volume_Å3_per_atom": 24.12, "density_g_per_cm3": 5.93, "formation_energy_eV_per_atom": -2.307, "band_gap_eV": 0.0, "magnetic_order": "antiferromagnetic", "net_spin_moment_μB_per_formula_unit": 0.0, "largest_atomic_spin_moment_μB": 1.02}, "measured": ["Measured at an unlisted temperature: a = 5.778 Å (Wyckoff, Crystal Structures, volume 1, 1963; COD 9008614). The relaxed volume is 0.1% larger."], "notes_on_the_results": {"notes": ["Relaxed CeS: space group Fm-3m, 2 atoms in the primitive cell, 24.12 Å³ per atom, 5.93 g/cm³", "Neighbours: Ce has 6 S at 2.89 Å [CeS₆ octahedron]. S has 6 Ce at 2.89 Å.", "Formation energy: −2.307 eV per atom, from fcc Ce (space group Fm-3m) and orthorhombic S₈ (space group Fddd).", "Magnetism: undecided, since the states that were compared may fill their orbitals differently. The results here are for the one that ends lowest, which is antiferromagnetic, with no net moment. Spins are opposed in 2/3 of the Ce–Ce pairs at 4.09 Å and in 1/3 at 5.78 Å. The pairs that S bridges at over 140° are Ce–S–Ce at 5.78 Å (180°), 1/3 opposed. The moments within atomic spheres, whose radii are about 0.4 of each atom's shortest bond and so grow with it, are Ce ±1.02 μB.", "This is the lowest state found from 13 collinear starts. On the structure relaxed from parallel spins, rougher runs with fewer k-points give the states these energies in meV per Ce, by the share of Ce–Ce pairs that are opposed: this order (2/3 at 4.06 Å and 1/3 at 5.75 Å), −107; half at 4.06 Å and all at 5.75 Å, −103; 2/3 at 4.06 Å and none at 5.75 Å, −44; parallel, 0. With each relaxed and with the full k-points, this state lies 117 meV per Ce below parallel spins. The list leaves out the state without moments, which lies at +63.", "In our runs on such 4f spins, the parallel order and the best opposed one mostly lie within a few meV, so a difference this large probably comes from another filling of the 4f orbitals. It isn't counted as a coupling of the spins, and the order is in doubt.", "Band gap (SCAN): none, so it is a metal. The density of states at the Fermi level, averaged over about 0.1 eV, is 0.84 per eV per atom."], "on_the_method": {"caveats": ["In our runs on such 4f spins, the parallel order and the best opposed one mostly lie within a few meV, so a difference this large probably comes from another filling of the 4f orbitals. It isn't counted as a coupling of the spins, and the order is in doubt."]}}, "run_times": {"this_calculation": ["VASP, SCAN single point, 15 runs (light settings): from 22 s (2 atoms, 1,024 k-points) to 13 min (4 atoms, 108 k-points, spin-polarised) on 4 vCPUs (AMD EPYC), summing to 66 min.", "VASP, SCAN single point (8 atoms, 864 k-points, spin-polarised): 8.4 min on 16 vCPUs (Intel Xeon).", "The learned potential PET-OMat, finite-difference Hessian to precondition DFT's relaxation, 9 runs: from 7 s (2 atoms) to 12 s (8 atoms) on 4 vCPUs (Intel Xeon), summing to 88 s.", "VASP, SCAN relaxation, 2 runs (2 atoms, spin-polarised, 3 steps): 7.3 min (1,024 k-points) and 8.1 min (13×13×13 k-mesh) on 4 vCPUs (AMD EPYC).", "VASP, SCAN relaxation, 8 runs (spin-polarised): from 3.6 min (2 atoms, 10×10×10 k-mesh, 4 steps) to 31 min (4 atoms, 1,323 k-points, 3 steps) on 16 vCPUs, summing to 98 min.", "VASP, SCAN single point with band energies (8 atoms, 864 k-points, bands at 70 k-points, spin-polarised): 15 min on 16 vCPUs (AMD EPYC).", "Together these used 38 vCPU-hours."]}}